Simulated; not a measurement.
{"kind": "a ferroelectric domain wall in a random alloy", "material": "Hf₀.₉₅₈Si₀.₀₄₂O₂", "phase": "the polar orthorhombic phase (Pca2₁), with its long axis a, its polar and spacer layers of oxygen stacked along b, and its polar axis c. Its non-polar parent is taken as the cubic fluorite", "condition": "on its own relaxed lattice", "wall": "180° wall on (010), with the tetragonal pattern kept and the polar layers in register", "domains": "B is A under the operation (−a,b,−c) about a cation's site of the cubic fluorite. The tetragonal pattern is the oxygen columns' alternating shift along a.", "route": "As the wall moves, each oxygen stays within its own tetrahedron of cations.", "method": "Plane-wave PAW DFT at 0 K, with no applied field and no zero-point energy, in the DFT code, whose builds are named with the runs below. The main method is r²SCAN+rVV10, on whose forces the structures were relaxed. The periodic cell has 216 sites and two walls, and is 45 Å long. It holds one random arrangement (number 2), with the guests spread evenly over the planes, and its lattice is the single domain's, relaxed in the host's shape. The wall's energy is the mean of four walls, from two cells in which the domains have changed places, so that the alloy's local preference for either domain cancels. One wall was then put at four places, 5.0 Å apart, which climbing elastic bands join. The learned potential PET-MAD proposed starts and steps. It relaxed 6 shaken copies of each single domain, 11 of each place of the wall and several starting paths for each band, and DFT tried the lowest. A copy of a single domain in which a row had reversed wasn't counted, though in a rich alloy one can be lower. The values in r²SCAN, PBEsol, LDA and HSE06 are single points on the main method's structures, stretched as each one's lattice of the pure host is, which tend to agree better than separate relaxations would. At this wall the LDA can favour the form halfway through a step, where it usually has no point. So its barriers, which count from a band's ends, can lie far under its highest climbs, as they did by 21 to 69% in three alloys that are rich in Zr. In a rich alloy the pure host's stretch leaves the other methods under stress. The DFT code's energies are on a shifted 2×2×1 k-mesh, at a cutoff of 540 eV (510 in HSE06). Its search for lower electronic states was on for each of those points, which were closed shells, without spin. No mean is given in the LDA.", "numerical_checks": "One arrangement in a small cell is only a sample. Along one series of AlScN the wall's energy strayed from a smooth trend by up to about 20%. Barriers hold only for the cell that is named, since in AlN eight lone defects' effects on one changed by 100% of their mean size, on average, in a cell of twice the area.", "series": ["The 180° wall on (010), with the tetragonal pattern kept and the polar layers in register, moving so that each oxygen stays within its own tetrahedron of cations, in HfO₂ alloyed with Si, in arrangement 2, changing the share of its Hf that is replaced", "The 180° wall on (010), with the tetragonal pattern kept and the polar layers in register, moving so that each oxygen stays within its own tetrahedron of cations, in HfO₂ with about 4% of its Hf replaced, in arrangement 2, changing the guests"], "lab_check": "No measured wall energy, barrier or binding energy was found for HfO₂ or ZrO₂, so these values are unchecked. Of the first twelve 180° walls calculated in Hf₀.₅Zr₀.₅O₂, the main method's lowest is the one that is locally Pbca, which is the one that has been imaged (PMC8814215). That is a weak test, since earlier calculations agree. A preprint's line scans find more La at two of HfO₂'s walls than in the domains (arXiv:2603.15041), and our mark, set beforehand, was that La paired with a vacancy binds by over 0.05 eV at more than half of the walls. It does so at four of the six that were calculated, one of them by only 0.07 eV, and the other two give no binding, since the vacancy hops. That too is weak, as it tests only a sign, and our rule for telling a hop was settled after those runs.", "doubts": ["Some of these results are doubtful; see the notes after them."], "wall_energy_mJ_per_m2": {"r²SCAN+rVV10": 189, "r²SCAN": 174, "PBEsol": 197, "LDA": 215, "HSE06": 163}, "mean_barrier_of_the_three_steps_in_both_directions_mJ_per_m2": {"r²SCAN+rVV10": 110, "r²SCAN": 106, "PBEsol": 101, "HSE06": 101}, "agreement": "The methods agree on the sign of the wall's energy, and span 24% of the largest value. The methods agree on the sign of the mean barrier to one step of the wall, and span 8% of the largest value.", "frame": "The wall lies in the xy plane, with the domain A above it and B below, and a step moves it upwards, so that B grows. From the non-polar parent, A's cations are shifted against its anions towards +x, and B's towards −x, and at a 90° wall both towards +z as well. A row is a line of atoms along x.", "steps": [{"band": 1, "cations_beside_the_oxygens_that_move": {"Si": 1, "Hf": 7}, "barrier_upwards_and_downwards_eV": {"r²SCAN+rVV10": [0.13, 0.28], "r²SCAN": [0.084, 0.259], "PBEsol": [0.22, 0.232], "LDA": [0.26, 0.277], "HSE06": [0.089, 0.266]}}, {"band": 2, "cations_beside_the_oxygens_that_move": {"Si": 1, "Hf": 15}, "barrier_upwards_and_downwards_eV": {"r²SCAN+rVV10": [1.057, 0.154], "r²SCAN": [1.014, 0.161], "PBEsol": [0.902, 0.155], "LDA": [0.972, 0.136], "HSE06": [0.974, 0.147]}}, {"band": 3, "cations_beside_the_oxygens_that_move": {"Hf": 8}, "barrier_upwards_and_downwards_eV": {"r²SCAN+rVV10": [0.271, 0.284], "r²SCAN": [0.286, 0.299], "PBEsol": [0.242, 0.255], "LDA": [0.208, 0.221], "HSE06": [0.264, 0.276]}}], "in_r²SCAN+rVV10": {"lattice_Å": {"a": 5.258, "b": 4.991, "c": 5.03}, "shift_between_the_domains_as_a_share_of_the_pure_host's": 0.913, "wall's_area_in_the_cell_Å2": 52.9, "pure_host's_wall_energy_mJ_per_m2": 420, "bonds_and_charges": {"about": "An ion's neighbours are the counter-ions within 1.27 times the mean of its three shortest bonds.", "in_a_single_domain": {"O": {"least_and_most_Bader_charge": [-1.52, -1.29]}, "Hf": {"ions_by_number_of_neighbours": {"6": 6, "7": 63}, "shortest_mean_longest_bond_Å": [1.958, 2.142, 2.417], "least_and_most_Bader_charge": [2.72, 2.74]}, "Si": {"ions_by_number_of_neighbours": {"6": 3}, "shortest_mean_longest_bond_Å": [1.745, 1.854, 2.124], "least_and_most_Bader_charge": [3.3, 3.3]}}, "within_2.9_Å_of_the_walls": {"O": {"least_and_most_Bader_charge": [-1.56, -1.32]}, "Hf": {"ions_by_number_of_neighbours": {"6": 4, "7": 3, "8": 9}, "shortest_mean_longest_bond_Å": [1.997, 2.191, 2.568], "least_and_most_Bader_charge": [2.72, 2.76]}}}}, "gap_on_the_k-mesh,_which_misses_Γ,_in_a_single_domain_and_with_the_walls_eV": {"r²SCAN+rVV10": [4.8, 4.99], "HSE06": [5.91, 6.14]}, "structure_in_r²SCAN+rVV10": {"about": "The atoms within 2.9 Å of the plane where the domains were joined, in Å.", "cell": [[5.03, 5.258, 0.0], [-5.03, 5.258, 0.0], [0.242, 0.273, 45.126]], "atoms": ["O 1.123 1.736 -2.836", "O -1.322 6.282 -2.514", "O 1.532 4.355 -2.332", "O 3.945 3.632 -2.504", "O 1.254 6.895 -2.543", "O -1.373 0.969 -2.195", "O -3.518 4.305 -2.460", "O -0.908 3.493 -2.660", "Hf 0.088 -0.078 -1.279", "Hf 2.483 2.669 -1.287", "Hf 0.082 5.315 -1.287", "Hf -2.392 2.626 -1.271", "O 1.242 1.154 -0.146", "O -1.342 6.846 0.094", "O 1.237 3.728 -0.018", "O 3.742 4.217 -0.098", "O 1.195 6.414 0.025", "O -1.362 1.610 0.256", "O -3.775 3.706 -0.061", "O -1.302 4.239 -0.190", "Hf -0.120 2.885 1.250", "Hf -2.589 5.236 1.149", "Hf -0.104 8.082 1.196", "Hf 2.463 5.232 1.193", "O 0.743 1.996 2.815", "O -1.787 6.128 2.807", "O 0.673 4.677 2.203", "O 3.218 3.491 2.232", "O 0.735 7.278 2.842", "O -1.809 0.857 2.868", "O -4.362 4.689 2.151", "O -1.832 3.528 2.225"]}, "notes_on_the_results": {"doubts": ["As those two cells relaxed, 3 of their 36 rows moved by over a third of a reversal, so the walls aren't all flat."]}, "run_times": ["r²SCAN+rVV10 relaxation of the unit cell, with starts or steps proposed by the learned potential PET-MAD, and its Berry phases (12 atoms): 73 s on 8 vCPUs (AMD EPYC).", "r²SCAN+rVV10 relaxations and elastic bands of a clean wall in the DFT code, with starts or steps proposed by the learned potential PET-MAD (108 atoms): 2,751 s on 8 vCPUs (AMD EPYC).", "r²SCAN+rVV10 single points, with a search for lower electronic states (108 atoms): 905 s on 8 vCPUs (AMD EPYC).", "r²SCAN+rVV10 relaxations of the alloy's two single domains, in the DFT code, with starts or steps proposed by the learned potential PET-MAD (216 atoms): 2,032 s on 16 vCPUs (Intel Xeon).", "r²SCAN+rVV10 relaxations of the alloy with the wall at one place, in the DFT code, with starts or steps proposed by the learned potential PET-MAD, 5 runs (216 atoms): 368 to 1,208 s each on 16 vCPUs (AMD EPYC, Intel Xeon).", "r²SCAN+rVV10 elastic bands of one step of the wall, in the DFT code, with starts or steps proposed by the learned potential PET-MAD, 3 runs (216 atoms): 3,104 to 6,488 s each on 16 vCPUs (Intel Xeon).", "r²SCAN+rVV10 single points, with a search for lower electronic states (216 atoms): 6,098 s on 16 vCPUs (Intel Xeon).", "r²SCAN relaxation of the unit cell, with starts or steps proposed by the learned potential PET-MAD, and its Berry phases (12 atoms): 61 s on 8 vCPUs (AMD EPYC).", "r²SCAN single points, with a search for lower electronic states (216 atoms): 3,208 s on 16 vCPUs (AMD EPYC).", "PBEsol relaxation of the unit cell, with starts or steps proposed by the learned potential PET-MAD, and its Berry phases (12 atoms): 63 s on 8 vCPUs (AMD EPYC).", "PBEsol single points, with a search for lower electronic states (216 atoms): 699 s on 16 vCPUs (AMD EPYC).", "LDA relaxation of the unit cell, with starts or steps proposed by the learned potential PET-MAD, and its Berry phases (12 atoms): 55 s on 8 vCPUs (AMD EPYC).", "LDA single points, with a search for lower electronic states (216 atoms): 824 s on 16 vCPUs (Intel Xeon).", "HSE06 relaxation of the unit cell, with starts or steps proposed by the learned potential PET-MAD (12 atoms): 63 s on 8 vCPUs (AMD EPYC).", "HSE06 single points, with a search for lower electronic states (216 atoms): 18,314 s on 32 vCPUs (Intel Xeon)."]}